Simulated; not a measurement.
{"material": "amorphous HfO₂", "defect": "Lu in place of Hf", "method": "These results are calculated by density functional theory, in the hybrid HSE06 unless a key names another functional. The film is modelled by 6 periodic cells, with no surface, which were chosen from 12 for a low energy and a wide gap. First the learned potential PET-MAD-S 1.6 quenched them from the melt at about 70 K/ps, with springs to keep hot anions from pairing. r²SCAN then aged each by keeping whichever of over 100 local disturbances lowered it, and r²SCAN+rVV10 relaxed it to zero stress. Plain r²SCAN then relaxed its atoms once more. Each site is a random Hf atom of a cell. The film only relaxes about the defect, and isn't melted or annealed with it, so an impurity that was there during growth may be bonded otherwise. Our plane-wave PAW DFT code relaxed each charge at fixed volume and spin, first in r²SCAN (500 eV) from distorted starts and from the neighbouring charges' structures, and then in HSE06 (450 eV) from the best of those, at Γ. Spin–orbit coupling and zero-point motion are left out. Charged cells have Kumagai and Oba's correction, and vertical levels that of Gake et al., both in our own code, with the film's dielectric constants from perturbation theory in r²SCAN, at Γ in one to three of its cells.", "known_error": "In our tests, mostly on vacancies, H and main-group guests in oxides and nitrides, a site's thermodynamic level in HSE06 moved by 0.05 eV in VASP at the same structures (root mean square), by 0.2 in a cell four times as large, and by 0.2 with 60% more starts, which moved a mean of six sites by 0.1. Most hardly moved, and a few by 1 eV or more. Those starts moved HSE06's vertical levels by 0.4 eV, and formation energies in both HSE06 and r²SCAN by 0.2, apart from two sites in Si₃N₄. Where we compared them, HSE06's gaps of such cells lay from about 1.5 eV under measured ones (SiO₂ and AlN) to about 1 over (Nb₂O₅), so whether a level near an edge is in a real film's gap isn't settled.", "check_against_measurements": "In HSE06, eleven vertical levels in amorphous oxides were 0.9 eV from measured absorption, photoemission and detrapping energies (root mean square), which misses our bar of 0.6, though an absorption also has the attraction that these leave out. The error in a change was 1.2 eV, against 2.1 for predicting none. HSE06's thermodynamic levels in two silicate glasses failed against redox potentials in melts: under 80% of pairs were in order, and changes were worse than predicting none. A melt compensates each charge and these cells don't, and the errors follow the defect's charge, by about 1 eV for each unit.", "definitions": "A level is the Fermi level at which two relaxed charges are equal in energy, whatever barrier lies between them. A vertical level keeps the atoms of its first charge, and has no attraction between electron and hole. Each method's edges are its own highest filled and lowest empty levels of the same cell with nothing added. They can be tail states, and they and the film's own traps can lie on the miscoordinated atoms that a fast quench leaves. U is the level at which a charge gains an electron less that at which it loses one. It is given only at sites where every carrier is on or beside the defect, and the spin on the Lu changes in both steps with no bond between anions made or broken, so its mean needn't be the difference of the mean levels. A carrier counts as spread if under about half of it lies in a sphere of 15 atoms' volume. So small a cell can't hold a shallow, hydrogen-like state. A state with no unpaired electron is spin-restricted. Each method has its own state of each charge, which is the lowest that it found, except that one with a spread carrier has to be 0.7 eV lower to count, and one with a carrier trapped elsewhere 0.5 eV. Charges that weren't tried can be lower, as the film itself can trap further carriers. A bond is any contact within 0.45 Å of the covalent radii's sum that no third atom bridges at over 80°. Formation energies have the Fermi level at the method's own valence edge, and exchange atoms with hcp Lu and hcp Hf. They leave out what the glass itself gained, where undoing the defect shows a gain. If the Lu held all the change, its formal valence would be the charge plus 4. An atom's spin or share is that in its Voronoi cell.", "charges_tried": ["0", "−1"], "site": "3 of 6", "place_angstrom": [6.79, 6.37, 6.71], "bonds_of_the_Hf_that_was_there_in_r2scan": "O at 2.01, O at 2.04, O at 2.07, O at 2.08, O at 2.10, O at 2.31, O at 2.76 Å", "the_host_cells_atoms_by_number_of_bonds_in_r2scan": {"Hf": {"5": 1, "6": 13, "7": 21, "8": 1}, "O": {"2": 1, "3": 49, "4": 21, "5": 1}}, "structure_before_relaxing_made_from_the_r2scan_host": {"lattice_angstrom": [[10.938, -0.028, -0.03], [-0.025, 11.198, -0.152], [-0.032, -0.155, 10.97]], "positions_angstrom": {"Hf1": [6.68, 6.66, 3.52], "Hf2": [5.98, 1.16, 1.39], "Hf3": [10.53, 9.28, 6.73], "Hf4": [8.79, 0.35, 9.76], "Hf5": [5.12, 8.15, 1.07], "Hf6": [5.06, 5.29, 9.14], "Hf7": [2.03, 9.23, 1.51], "Hf8": [10.78, 1.2, 7.3], "Hf9": [0.88, 11.02, 4.26], "Hf10": [2.1, 4.07, 8.31], "Hf11": [7.64, 8.37, 9.2], "Hf12": [6.44, 10.15, 6.79], "Hf13": [2.28, 2.23, 1.56], "Hf14": [10.41, 8.07, 0.11], "Hf15": [1.04, 5.84, 5.53], "Hf16": [5.57, 2.1, 8.78], "Hf17": [10.15, 6.3, 8.27], "Hf18": [4.31, 5.18, 5.21], "Hf19": [4.87, 4.41, 1.29], "Hf20": [10.22, 4.42, 2.96], "Hf21": [9.7, 7.99, 3.35], "Hf22": [2.2, 5.89, 10.92], "Hf23": [1.15, -0.02, 10.28], "Hf24": [4.48, 10.11, 9.85], "Hf25": [7.17, 3.62, 3.73], "Hf26": [3.73, 8.35, 4.34], "Hf27": [1.99, 2.65, 5.27], "Hf28": [8.8, 1.16, 4.87], "Hf29": [8.14, 5.59, 0.51], "Hf30": [3.17, 10.43, 6.83], "Hf31": [6.45, 10.24, 3.34], "Hf32": [9.12, 10.87, 1.59], "Hf33": [5.0, 1.33, 5.14], "Hf34": [8.44, 3.49, 8.12], "Hf35": [10.64, 3.07, 10.77], "O36": [4.13, 3.11, 4.81], "O37": [10.12, 0.3, 3.44], "O38": [2.72, 10.81, 8.86], "O39": [5.93, 8.7, 10.24], "O40": [3.45, 8.84, 10.97], "O41": [2.77, 8.72, 6.07], "O42": [6.44, 3.84, 8.11], "O43": [6.55, 6.6, 8.76], "O44": [6.88, 2.2, 5.1], "O45": [9.47, 10.98, 6.2], "O46": [2.85, 4.48, 1.15], "O47": [9.28, 4.02, 1.08], "O48": [10.67, 6.25, 3.95], "O49": [9.57, 6.83, 1.56], "O50": [7.49, 10.39, 8.51], "O51": [5.23, 0.78, 10.31], "O52": [7.72, 0.53, 11.42], "O53": [2.3, 9.81, 3.5], "O54": [0.19, 7.32, 6.65], "O55": [2.79, 6.46, 4.64], "O56": [10.61, 10.83, 8.56], "O57": [3.47, 7.97, 2.3], "O58": [5.57, 10.28, 1.34], "O59": [8.95, 9.64, -0.3], "O60": [5.37, 0.91, 7.2], "O61": [8.14, 7.46, 4.57], "O62": [7.1, 8.33, 7.02], "O63": [10.7, 9.17, 4.68], "O64": [1.09, 4.36, 10.06], "O65": [9.1, 3.02, 3.86], "O66": [0.47, 6.8, 9.77], "O67": [8.19, 9.33, 2.62], "O68": [4.89, 10.07, 5.2], "O69": [5.29, 7.09, 5.11], "O70": [1.27, 7.32, 1.15], "O71": [0.41, 4.92, 7.39], "O72": [1.51, 1.97, 10.61], "O73": [8.54, 5.43, 7.22], "O74": [4.37, 6.29, 0.14], "O75": [7.69, 0.67, 2.88], "O76": [10.01, 2.09, 9.04], "O77": [4.01, 3.38, 8.98], "O78": [9.32, 4.5, 9.63], "O79": [0.77, 4.07, 4.46], "O80": [5.13, 5.16, 3.13], "O81": [9.46, 8.28, 8.15], "O82": [4.26, 2.41, 1.27], "O83": [7.54, 1.86, 9.11], "O84": [6.68, 6.8, 1.4], "O85": [0.9, 9.48, -0.3], "O86": [7.26, 10.9, 5.1], "O87": [6.61, 5.03, 5.09], "O88": [9.15, 2.34, 6.62], "O89": [2.61, 4.49, 6.27], "O90": [5.66, 8.41, 3.12], "O91": [1.95, 1.58, 3.46], "O92": [3.05, 0.81, 5.67], "O93": [2.23, 11.33, 0.97], "O94": [5.2, 0.71, 3.31], "O95": [0.23, 1.56, 5.35], "O96": [3.02, 5.78, 8.99], "O97": [1.09, 10.68, 6.47], "O98": [4.92, 5.58, 7.08], "O99": [10.31, 0.84, 0.31], "O100": [0.56, 3.38, 1.78], "O101": [10.72, 9.29, 1.93], "O102": [6.3, 4.62, -0.23], "O103": [8.11, 5.24, 2.87], "O104": [4.79, 9.66, 7.92], "O105": [6.48, 3.09, 1.97], "O106": [8.74, 6.89, 10.13], "O107": [1.59, 2.31, 7.4], "Lu108": [6.79, 6.37, 6.71]}}, "gap_in_hse06_ev": 5.76, "gap_in_r2scan_ev": 4.62, "levels": [{"charges": "0/−1", "above_valence_edge_in_hse06_ev": 0.68, "below_conduction_edge_in_hse06_ev": 5.08, "above_valence_edge_in_r2scan_ev": 0.39, "notes_on_hse06": ["Here the spin changes on the atoms beside the Lu, and hardly on the Lu itself."]}], "vertical_levels": [{"from_charge": "0", "to_charge": "−1", "above_valence_edge_in_hse06_ev": 2.04, "below_conduction_edge_in_hse06_ev": 3.72}], "states_in_hse06": [{"charge": "0", "unpaired_electrons": 1, "carriers": "on or beside the defect", "lowest_of_the_charges_tried_at_fermi_levels": "below 0.68 eV", "formation_energy_in_r2scan_ev": 2.34, "bonds_of_the_added_Lu": "O at 2.11, O at 2.12, O at 2.16, O at 2.22, O at 2.33, O at 2.41, O at 2.48 Å", "atoms_with_most_spin": [{"atom": "O43", "spin": 0.79, "from_the_added_atom_angstrom": 2.3, "bonds": "Hf at 2.14, Hf at 2.18, Lu at 2.33 Å"}], "other_minima": [{"uncorrected_energy_over_this_in_hse06_ev": -0.39, "unpaired_electrons": 1, "carriers": "some trapped elsewhere in the film"}], "unpaired_electrons_tried_in_either_method": [1], "starts": {"HSE06": 3, "r²SCAN": 9}, "largest_force_ev_per_angstrom": 0.014, "relaxed_positions_of_atoms_that_moved_over_0.15_angstrom": {"O43": [6.68, 6.59, 8.83], "O62": [7.01, 8.39, 7.19], "O73": [8.69, 5.33, 7.25], "O87": [6.54, 4.96, 4.97], "Lu108": [6.99, 6.38, 6.54]}}, {"charge": "−1", "unpaired_electrons": 0, "lowest_of_the_charges_tried_at_fermi_levels": "above 0.68 eV", "formation_energy_in_r2scan_ev": 2.73, "correction_included_in_hse06_ev": 0.12, "bonds_of_the_added_Lu": "O at 2.12, O at 2.15, O at 2.19, O at 2.20, O at 2.21, O at 2.40, O at 2.67, O at 2.95 Å", "unpaired_electrons_tried_in_either_method": [0], "starts": {"HSE06": 1, "r²SCAN": 7}, "largest_force_ev_per_angstrom": 0.048, "relaxed_positions_of_atoms_that_moved_over_0.15_angstrom": {"O73": [8.67, 5.34, 7.24]}}]}